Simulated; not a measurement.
{"property": "adsorption energy beyond DFT", "adsorbate": "GaMe3", "adsorbate_name": "trimethylgallium", "adsorbate_formula": "C3H9Ga", "surface": "a free monolayer of MoS₂", "series": ["Adsorption of compounds of Ga on a free monolayer of MoS₂, changing the ligands", "Adsorption of the compounds MMe3 on a free monolayer of MoS₂, changing the central atom M", "Adsorption of GaMe3 on layered materials, changing the material"], "definition": "The energy of the slab with one adsorbate, less those of the relaxed clean slab and the free adsorbate, so that a negative one means binding. It has no zero-point, thermal or spin–orbit term.", "slab": "The sheet has the bulk crystal's lattice, and one atom is held so that it can't drift. Its cell has 32 S and 16 Mo, and one adsorbate on one side, which is 0.72 per nm².", "structures": "A value beyond DFT is from single points on r²SCAN+rVV10's lattice and structures, and not at its own minimum. The structure with the adsorbate is the lowest found in which it stays whole, from poses that learned potentials proposed. No atom of it is within bonding distance of the surface, and it has no ordinary hydrogen bond.", "methods": {"RPA": "Exact exchange and the RPA's correlation on PBEsol's orbitals, with PAW, cutoffs of 570 eV for the orbitals and 200 eV for the response, and the DFT code's own corrections for that cutoff and for the mesh. It takes the whole slab, without spin, in a cell 18 Å high, with the k-point (0.5, 0.5), and the free adsorbate in a box. rSE adds renormalised single excitations.", "the functionals": "Plane-wave PAW DFT, with a dipole correction and Gaussian smearing of 0.01 eV, extrapolated to none. r²SCAN+rVV10 relaxed the slabs at a cutoff of 570 eV with a shifted 2×2 mesh. rev-vdW-DF2, RPBE-D3, HSE06-D3 and ωB97M-V are self-consistent single points on those structures, at 510 eV (570 for ωB97M-V). D3 is the dftd3 library's, with zero damping for RPBE and Becke–Johnson damping for HSE06. The free adsorbate is in a box, at Γ, relaxed from a conformer that the learned potential OrbMol chose. The DFT code's cutoffs are the middle of a smooth edge, and its single points have its search for lower electronic states. The slab's runs have no spin, and that with the adsorbate was tested for a magnetic state."}, "known_errors": {"beyond DFT": "This sort of face and adsorbate is unchecked against measurements. In 76 adsorptions on covalent faces, mostly weak ones (with a median of 0.4 eV), correcting a cluster to CCSD(T) moved RPA+rSE by 0.03 eV (6%) on average, and the RPA alone lay 0.09 eV (17%) from the result. In tests of convergence alone, a finer mesh or a higher response cutoff moved the RPA by 0.01 eV (1%) on average.", "the functionals": "Against 9 measured energies of hydrocarbons, N₂ and CO on graphite or graphene, r²SCAN+rVV10 passed our check. It missed them by 0.01 eV on average (3% of their mean), and changes between like cases by 0.02 eV (7%). The other methods' errors in the energies were 6% in rev-vdW-DF2 and 6% in RPBE-D3. None of those adsorbates had Ga, so this case counts as unchecked. In 76 adsorptions of molecules on silicon and, less often, its oxide and nitride, mostly weak ones, the mean differences from our values corrected to CCSD(T) were 8% (0.05 eV) for r²SCAN+rVV10, 10% for rev-vdW-DF2, 12% for ωB97M-V, 15% for RPBE-D3 and 17% for HSE06-D3. In 70 random cases, two searches that were at least as thorough as this one differed by over 0.05 eV in five (by up to 1.2 eV, or about 50%), and in a sixth only one of them found a minimum with the molecule whole. So a lower structure is missed in a few per cent or more. In 25 cases, 1.3 to 2 times the area moved the energy by 0.02 eV on average (1%), and 0.19 at most. In 27 cases on nine crystalline faces, a slab half as thick again moved it by 0.01 eV on average (1%) and 0.08 at most, but on rutile TiO₂(110) the thickness moved it by up to 0.3 eV (12%)."}, "adsorption_energy_eV": {"RPA+rSE": -0.5, "RPA": -0.4, "r²SCAN+rVV10": -0.49, "rev-vdW-DF2": -0.47, "RPBE-D3": -0.54, "HSE06-D3": -0.72, "ωB97M-V": -0.57}, "agreement": "All the methods agree on the sign.", "parts_of_RPA+rSE_eV": {"without_correlation": 0.54, "RPA_correlation": -0.94, "single_excitations": -0.1}, "structure": {"about": "In Å, from the slab's nearest atom, with z along the outward normal.", "cell_ang": [[12.693, 0.0, 0.0], [-6.346, 10.992, 0.0], [0.0, 0.0, 24.0]], "adsorbate": ["Ga 0.00 0.00 3.02", "C 1.91 0.43 3.21", "H 2.08 0.67 4.26", "H 2.21 1.30 2.63", "H 2.56 -0.41 2.96", "C -0.59 -1.86 3.21", "H 0.02 -2.56 2.63", "H -1.64 -2.01 2.96", "H -0.46 -2.13 4.26", "C -1.32 1.45 3.21", "H -1.62 1.47 4.26", "H -0.92 2.43 2.96", "H -2.23 1.27 2.63"], "nearest_atoms_of_the_slab": ["S 0.00 0.00 0.00", "S 3.18 0.00 -0.02", "S -1.59 2.76 -0.02", "S -1.59 -2.75 -0.02", "S 1.59 2.75 -0.01", "S 1.59 -2.75 -0.01", "S -3.18 0.00 -0.01", "S 4.76 2.75 -0.01", "S -4.76 2.75 -0.01", "S 0.00 -5.50 -0.01"]}, "run_times": ["the RPA on PBEsol's orbitals, in the DFT code, 2 runs (48 to 61 atoms): 42 to 45 s each on one H200.", "the RPA on PBEsol's orbitals, for the free adsorbate, in the DFT code (13 atoms): 46 s on one H100."]}